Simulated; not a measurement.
{"formula": "Co3MnS4", "space_group": "P-43m", "property": "magnetic ordering temperature, exchange couplings and magnons", "method": {"name": "r²SCAN linear response, with a classical Monte Carlo", "program": "The DFT code and UppASD 6.0.2", "known_error": "On insulators it came within a fifth of the measured ordering temperature for 10 of 16 in our first test, but within a quarter for only 3 of 11 in a second, where it gave 0.5 to 5 times the measured one."}, "notes": ["These values belong to the calculated collinear order, which may well not be the real one, and another order would have others.", "The spins are turned slightly, with all the electrons free to relax, and the energy is mapped on E = −Σ J e·e over pairs of unit vectors, so a positive J favours parallel spins.", "The response is on a k-mesh of 256 points, with 92 empty bands and a smearing of 0.05 eV.", "The model leaves out anisotropy, which can hold a collinear order against a small gain.", "The Curie–Weiss temperature is much rougher than an ordering temperature, and can have the wrong sign where couplings compete.", "A coupling's neighbours are the number of such pairs that an atom of its first site has, on average.", "For Cr, Mn, Fe and Ni, r²SCAN's couplings are about 1.1 to 1.7 times too strong (judging by Alaei et al., arXiv:2504.15764). Classical spins order too low, which partly hides that in the temperature.", "The remaining notes are on the crystal's structure and ground state.", "r²SCAN's large moments can open a gap in a chalcogenide or pnictide of Fe, Co or Ni that is really a metal, as FeSe is, though a real gap may also be over twice as wide.", "r²SCAN can choose the wrong magnetic order, or give one to a crystal that really has none."], "caution": "Some of these results are doubtful; see the notes after them.", "structure": {"cell": {"a": 5.367}, "sites": [["Co", "3c", 0, 0.5, 0.5], ["Mn", "1b", 0.5, 0.5, 0.5], ["S", "4e", 0.2562, 0.2562, 0.2562]], "relaxed_in": "r²SCAN", "starting_structure": "a calculated one from the Alexandria database"}, "values": {"curie_temperature_K": null, "mean_field_temperature_K": null, "curie_weiss_temperature_K": -1250, "model_keeps_the_order": false, "magnon_bandwidth_meV": null, "mean_spins_with_what_they_induce_μB": {"Co": 2.52, "Mn": 3.56}, "chief_couplings": [{"pair": "Co–Mn", "distance_Å": 2.68, "neighbours": 2, "spins": "opposed", "J_meV": -97.2}, {"pair": "Co–Mn", "distance_Å": 6.0, "neighbours": 8, "spins": "opposed", "J_meV": 3.2}, {"pair": "Co–Co", "distance_Å": 3.8, "neighbours": 8, "spins": "parallel", "J_meV": -9.0}, {"pair": "Co–Co", "distance_Å": 5.37, "neighbours": 4, "spins": "parallel", "J_meV": -2.0}, {"pair": "Co–Co", "distance_Å": 5.37, "neighbours": 2, "spins": "parallel", "J_meV": 0.3}]}, "ground_state": {"method": "r²SCAN", "program": "dft", "energy_above_hull_meV_per_atom": 132, "magnetic_order": "ferrimagnetic"}, "notes_on_the_results": {"notes": ["In this calculation it is an insulator, with a gap of 0.27 eV. That is judged on a k-mesh, between whose points so narrow a gap may close. The moment on S (0.10 μB) counts as induced, and not as a spin.", "All of one atom's couplings add up to: Co +104, Mn +521 meV. In such a sum each counts as positive where it favours this order. The model fades them out between 7 and 14 Å, and each sum is of the faded ones, though the chief couplings are given whole. In the model, parallel spins lie 255 meV per spin above this order, with the structure held.", "Cooled in UppASD, the model ends in a spiral or canted state, 0.48 meV per spin below this order. That gain is 0.5% of the cooled state's energy. In that state the Co–Mn pairs at 2.68 Å that are opposed in this order have a mean cosine of −0.83, and the Co–Mn pairs at 6.00 Å that are opposed in this order have a mean cosine of −0.09.", "In a classical Monte Carlo (UppASD) the cooled state orders at 258 K, against 1040 K in mean field. Since that state isn't the collinear order that was calculated, neither of its temperatures is given as a value. Couplings from small turns may not hold so far from the calculated order, so they suggest only that turning some spins would lower it. In a ferrimagnet the Curie–Weiss temperature describes only the susceptibility far above the transition, and says little about the transition itself.", "With the same couplings, quantum spins that all had one S would have mean-field and Curie–Weiss temperatures (S + 1)/S times as large as these classical ones. But the model's moments differ in size, and if the real spins do too, no such factor holds."]}, "run_times": {"this_property": ["r²SCAN single point (8 atoms, 5×5×5 k-mesh, spin-polarised, light settings): 9 s on 4 vCPUs (AMD EPYC).", "r²SCAN single point with exchange couplings (8 atoms, 256 k-points, spin-polarised): 2.5 min on 16 vCPUs (AMD EPYC).", "UppASD, classical Heisenberg Monte Carlo temperature scan with the model's ground state (4 spins and 610 couplings per cell, supercells of some thousands of spins): 31 s on 16 vCPUs (AMD EPYC).", "Together these used 50 vCPU-minutes."]}}